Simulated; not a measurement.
{"formula": "ThIn3", "space_group": "Pm-3m", "property": "Bader charges", "method": {"name": "r²SCAN, with Bader's analysis of the density", "program": "our DFT code", "known_error": "In our tests on over 100 crystals, our DFT code's and VASP's mean charges of an element differed by 0.01 e in the median, and by about 0.3 e at most, in perchlorates, where our DFT code's match a calculation with all the electrons."}, "notes": ["A Bader charge is not an oxidation state: in a salt it's usually smaller, and in an alloy it also counts how the atoms share the space.", "Our own script averages the atoms' charges, and gives any maximum of the density on a bond between two like atoms of a non-metal or metalloid to those atoms.", "Electrons between the atoms, as in an electride, count as an atom's unless the density has a maximum there.", "The values leave out spin–orbit coupling."], "values": {"mean_charges_e": {"Th": 1.36, "In": -0.45}, "mean_basin_volumes_Å3": {"Th": 25.7, "In": 26.6}}, "structure": {"cell": {"a": 4.724}, "sites": [["Th", "1a", 0, 0, 0], ["In", "3c", 0, 0.5, 0.5]], "relaxed_in": "r²SCAN", "starting_structure": "a calculated one from the Materials Project"}, "ground_state": {"method": "r²SCAN", "program": "our DFT code", "energy_above_hull_meV_per_atom": 0, "magnetic_order": "none"}, "run_times": {"this_property": ["Our DFT code, r²SCAN single point with Bader charges (4 atoms, 2,048 k-points): 9 s on 4 vCPUs (AMD EPYC)."]}}